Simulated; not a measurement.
{"formula": "Ba2NiPt6P", "space_group": "R-3m", "property": "orbital make-up of the electronic states", "method": {"name": "r²SCAN, with Löwdin's projections of the states", "program": "our DFT code", "known_error": "In our tests on 61 crystals, our DFT code and VASP agreed within 0.05 eV on a centre and 1 point on a share nine times in ten, but another choice of orbitals often changes a share by 10 to 60% of itself, and typically moves a centre by 0.1 eV, or by 0.3 for an early metal's d and 0.7 for a metal's p."}, "notes": ["Our DFT code projects the states on free atoms' orbitals, made orthogonal by Löwdin's method, and our own script averages over energy, so counts and shares are approximate.", "A shell's centre is the mean energy of the middle 80% of its filled states, over all its element's atoms, and its marks are the means around their 10% and 90% points. Its count includes its share of the bonds, so a formally empty shell has one too.", "Energies are from the Fermi level, and states are counted down to −12 eV, or −17 for Ba 5p and P 3p. A shell may have gaps between its marks, so its centre is a mean and needn't be a level. Weight in a distant band can pull a mark far out, and the centre too.", "Densities of states are of both spins, and are converged to about 5%, except beside narrow peaks and in dips. Those at the Fermi level are averaged over about 0.1 eV, so beside a steep edge they take in its tail.", "The rest of the states lies in shells that aren't named, such as most elements' outer s, or in no orbital, as between the atoms. Most metals' empty p shells aren't projected on, so their neighbours' counts and shares take in part of that weight.", "The empty d shell of Ba is projected on for the shares, and not for the counts.", "The d shell of Ba is wide enough to take in part of the neighbours' states, so its weight at the Fermi level can be too high.", "These states are calculated without spin–orbit coupling, which would split Ba 5p and Pt 5d.", "The remaining notes are on the crystal's structure and ground state.", "r²SCAN can give a metal moments that are too large, or that the real one lacks, and can choose the wrong order."], "structure": {"cell": {"a": 6.467, "c": 17.145}, "sites": [["Ba", "6c", 0, 0, 0.2933], ["Ni", "3a", 0, 0, 0], ["Pt", "18h", 0.1367, 0.8633, 0.1181], ["P", "3b", 0, 0, 0.5]], "relaxed_in": "r²SCAN", "starting_structure": "a calculated one from the Alexandria database"}, "values": {"filled_shells": {"Ba 5p": {"electrons_per_atom": 6.0, "centre_eV": -13.31, "lower_mark_eV": -13.6, "upper_mark_eV": -12.7}, "Ni 3d": {"electrons_per_atom": 8.7, "centre_eV": -1.84, "lower_mark_eV": -3.8, "upper_mark_eV": -0.6}, "Pt 5d": {"electrons_per_atom": 9.1, "centre_eV": -3.14, "lower_mark_eV": -5.3, "upper_mark_eV": -1.2}, "P 3p": {"electrons_per_atom": 3.7, "centre_eV": -5.32, "lower_mark_eV": -7.9, "upper_mark_eV": -1.1}}, "states_at_the_fermi_level_per_eV_per_atom": 0.44, "mean_states_per_eV_per_atom_in_ranges_from_the_fermi_level": {"−1.5 to 0 eV": 0.94, "−0.3 to 0 eV": 0.52, "0 to 0.3 eV": 0.45, "0 to 1.5 eV": 0.4}, "shares_at_the_fermi_level_percent": {"Pt 5d": 51, "Ni 3d": 22, "Ba 5d": 7, "P 3p": 5, "the rest": 15}, "states_at_the_fermi_level_per_eV_per_atom_of_its_element": {"Ba 5d": 0.16, "Ni 3d": 0.96, "Pt 5d": 0.37, "P 3p": 0.22}}, "ground_state": {"method": "r²SCAN", "program": "our DFT code", "energy_above_hull_meV_per_atom": 51, "magnetic_order": "ferromagnetic"}, "notes_on_the_results": {"notes": ["Within 1.5 eV of the Fermi level the density of states, per eV and atom and averaged over about 0.1 eV, is highest (1.94) at the lower end of that range. Within 1.5 eV of the Fermi level it is lowest (0.26) at +0.75 eV."]}, "run_times": {"this_property": ["Our DFT code, r²SCAN single point with density of states, 2 runs (10 atoms, 7×7×7 k-mesh, 13×13×13 k-mesh for the density of states, spin-polarised): 52 to 77 s each on 16 vCPUs (AMD EPYC).", "Of these, the runs added for the analysis of the shells (methods run: r²SCAN) used 14 vCPU-minutes.", "Of these, the runs added for the analysis of the Fermi level (methods run: r²SCAN) used 21 vCPU-minutes.", "A calculation may also rest on runs that weren't added for it."]}}